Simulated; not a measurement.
{"formula": "KIO4", "space_group": "I4_1/a", "property": "point defect", "of": {"defect": "interstitial K"}, "method": {"name": "r²SCAN supercell at one k-point, searched from several starting structures in PBEsol, relaxed in VASP, given its energies by single points in our DFT code, corrected for its size, and set against HSE06's band edges", "program": "VASP 6.6.1 for the supercells' structures, with our DFT code for their energies, our DFT code for the band edges and the permittivity, and pydefect 0.10.1 for the correction", "known_error": "This sort of defect wasn't checked systematically, but donors' levels deeper than 0.1 eV were 0.4 eV from measured ones on average, and anion vacancies' 0.6 eV; formation energies were 0.5 eV off for Schottky and Frenkel pairs, nearly all in halides, and a like calculation of neutral oxygen vacancies was 0.8 eV off. All those tests but the oxygen vacancies' had VASP's energies for the supercells, and not our DFT code's. The cells weren't relaxed again in our DFT code, which would usually change the energies only slightly."}, "notes": ["Charges from +1 to −1 were calculated, in a supercell of 60 atoms whose images lie 11.0 Å apart. There, at one mean-value k-point, away from Γ, VASP relaxed eight defect structures with PBEsol, and then, with r²SCAN, the best at each charge that the defect held. A relaxation stops, often at its first step in the second functional, once it is predicted to gain under 4 meV more in the first or 8 meV in the second, and that gain is counted. One that runs out of steps may have up to 50 meV left. The size correction (after Kumagai and Oba) uses a static permittivity of 5.4 to 5.9 by axis.", "Only its likeliest places were calculated, so a lower one may have been missed. Only the nearest neighbours are listed, so longer bonds may be left out. HSE06 often makes so wide a gap too narrow, by a few tenths of an eV or, in the widest, by over 2 eV, so levels may lie further from one edge or both than is given, and one just inside the true gap may be missed. The edges' error also passes into the formation energies of charged states, and of those with a shallow or localised carrier.", "The remaining notes are on the crystal's structure and ground state.", "The gap in r²SCAN is typically 20 to 30% too narrow, by our tests."], "caution": "Some of these results are doubtful; see the notes after them.", "structure": {"origin_choice": 2, "cell": {"a": 5.746, "c": 12.481}, "sites": [["K", "4a", 0, 0.25, 0.125], ["I", "4b", 0, 0.25, 0.625], ["O", "16f", 0.1334, 0.0314, 0.7046]], "relaxed_in": "r²SCAN", "starting_structure": "a calculated one from the Materials Project"}, "values": {"host_band_gap_eV": 4.44, "stable_charges": [1, 0], "further_charges_may_be_stable": true, "transition_levels": [{"charges": "+1/0", "above_valence_band_eV": null, "below_conduction_band_eV": null}], "formation_energy_with_fermi_level_at_valence_band_top_eV": {"+1": -1.4, "0": null, "-1": 6.79}, "formation_energy_with_fermi_level_in_mid_gap_eV": 0.82, "growth_for_these_energies": {"chemical_potentials_from_elements_at_0_K_eV": {"K": -3.27}, "in_equilibrium_with": ["the phases into which the crystal would decompose, in its place", "solid KIO₃ from the Materials Project", "solid K₄I₂O₉ from the Materials Project"]}, "opposite_growth": {"chemical_potentials_from_elements_at_0_K_eV": {"K": -3.91}, "in_equilibrium_with": ["the phases into which the crystal would decompose, in its place", "I₂ gas at 1000 K and 1 bar", "solid KIO₃ from the Materials Project"], "adds_to_formation_energy_eV": 0.65}, "unpaired_electrons": {"+1": 0, "0": 1}}, "ground_state": {"method": "r²SCAN", "program": "our DFT code", "energy_above_hull_meV_per_atom": 78, "magnetic_order": "none"}, "notes_on_the_results": {"notes": ["Aligned by the mean electrostatic potential, HSE06's valence-band top lies 0.85 eV below r²SCAN's, and its conduction-band bottom 0.45 eV above r²SCAN's, whose gap is 3.14 eV with the supercell's settings. These values leave out spin–orbit coupling, which hardly changes the ground state's gap. Unless it is said below, a deep level stays put while those edges move, so its depth changes by that edge's shift.", "The formation energies and levels are from single points in our DFT code with r²SCAN, at the same k-point, on the structures that VASP relaxed: the perfect cell's and the defect's at charges of +1, 0 and −1, and also as the trapped electron distorts it. The elements' energies are our DFT code's too, as the chemical potentials are. The structures, the spins, the orbitals that decide which states count and the relaxation that follows a capture are VASP's. So are r²SCAN's own gap and band edges above.", "It isn't known whether the defect can turn negative.", "At a charge of +1, it has 6 O at 2.50 to 2.77 Å. At a charge of 0 the defect has the localised electron. 28% of its orbital is on one O, with 36% in all on two more O and 21% on one I nearby. The first O's bond to I, of 1.77 Å, lengthens by 0.11 Å, and its 2 bonds to K, of 2.75 Å, shorten by between 0.02 and 0.05 Å. The O moves 0.53 Å relative to those neighbours.", "By these energies the crystal can't form from I₂ and O₂ at 1000 K and 1 bar (−1.06 eV for I and −1.10 eV for O), so, of the growths that its competing phases allow, the one that needs the least of those gases is taken, whether or not it is the best. These energies put the crystal 73 meV per atom above its competing phases of other formulas, so it is taken as level with them, which narrows the chemical potentials' range or fixes them. From its element at 0 K, whatever else that would form, it costs 3.27 eV less.", "The following capture's numbers are only for information, and aren't settled, since the energy of one of its two charges isn't. At a charge of 0 the defect can capture a hole from the valence-band top, which frees 3.03 eV. The atoms then move, by 5.0 amu^½ Å in mass-weighted distance, and give 1.46 eV to phonons, so the emission peaks at 1.57 eV. Of that relaxation, 0.31 eV is the correction for the cell's size, mostly for the ions' polarisation beyond it. The motion and its forces are only those within the cell. By the forces that set off that motion, the phonons' mean energy is 48 meV, and so the Huang–Rhys factor is 31. That makes the band 0.62 eV wide at half its height in the cold, and 0.73 eV at 300 K. The two states' parabolas cross 0.42 eV up, which is the classical barrier to capture without light. Any error in HSE06's gap passes into these energies.", "At a charge of 0 the electron is loosely trapped. In our tests such ones came out up to 1.1 eV deeper than in HSE06, so that charge's energy and levels aren't settled.", "These numbers aren't settled, and are only for information. With the Fermi level at the valence-band top, the formation energy came out at 1.63 eV at a charge of 0. A localised carrier's energy is from an orbital of the distorted cell without it, and moves with its band edge from r²SCAN to HSE06. Counted from the valence-band top, the runs put the level (+1/0) at 3.03 eV.", "With the Fermi level less than 1.40 eV above the valence-band top its energy is below zero, so it would form until it had pushed the Fermi level back. No growth is in equilibrium with so unstable a crystal. Its own atoms' chemical potentials are on average 0.07 eV higher than those that are used, and one element's may be many times that, which would shift the formation energies, but not the levels."]}, "run_times": {"this_property": ["Our DFT code, r²SCAN single point (12 atoms, 4×4×4 k-mesh): 11 s on 4 vCPUs (Intel Xeon).", "Our DFT code, HSE06 single point with band energies (12 atoms, 32 k-points, bands at 1 k-point): 17 s on 16 vCPUs (AMD EPYC).", "Our DFT code, r²SCAN single point with band energies (12 atoms, 5×5×5 k-mesh, bands at 4 k-points): 13 s on 4 vCPUs (Intel Xeon).", "Our DFT code, r²SCAN DFPT Γ-point phonons, permittivity and Born charges with their ground state (12 atoms, 4×4×4 k-mesh, further k-points of its own for the field's response): 17 s on 16 vCPUs (AMD EPYC).", "pydefect, finite-size charge corrections, 17 runs: 2 to 3 s each on 4 vCPUs, summing to 41 s.", "Our DFT code, r²SCAN single point, 5 runs (1 k-point): from 15 s (61 atoms, charged cell) to 32 s (61 atoms, spin-polarised, charged cell) on 4 vCPUs (Intel Xeon), summing to 1.9 min.", "Our DFT code, r²SCAN single point with band energies (12 atoms, 5×5×5 k-mesh, bands at 15 k-points): 8 s on 4 vCPUs (Intel Xeon).", "Its runs, timed or not, include those on the perfect crystal, and any on an element, but not those behind its hull of competing phases."]}}